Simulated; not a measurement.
{"formula": "GdHBr2", "space_group": "P6_3/mmc", "property": "magnetic ground state among collinear orders", "method": {"name": "r²SCAN+rVV10", "program": "dft", "known_error": "On compounds whose moments are Gd's in our tests, it told rightly whether a magnet has a net moment or is an antiferromagnet in 74 of 88, and gave a net moment to 14 of the 68 antiferromagnets. Its competing phases and elements may have used any of our builds. Put on one zero, their energies agreed within 0.13 meV per atom in nine of ten, but about one magnetic run in fifty ended in another state."}, "notes": ["The moments are spins alone, and a site's is that within a sphere whose radius is about 0.4 of its atom's shortest bond.", "The gap of a halide in r²SCAN+rVV10 is typically 25 to 35% too narrow, by our tests.", "The nearest spins form triangles, whose three spins can't all be opposed. So a non-collinear order, which this search leaves out, may be lower."], "caution": "Some of these results are doubtful; see the notes after them.", "structure": {"cell": {"a": 3.863, "c": 13.978}, "sites": [["Gd", "2b", 0, 0, 0.25], ["H", "2c", "1/3", "2/3", 0.25], ["Br", "4f", "1/3", "2/3", 0.6127]], "relaxed_in": "r²SCAN+rVV10", "starting_structure": "a calculated one from the Open Quantum Materials Database"}, "values": {"magnetic_order": "antiferromagnetic", "kind_of_order_is_decided_in_this_method": true, "net_moment_μB_per_formula_unit": 0.0, "site_moments_μB": {"Gd": [6.85, -6.85]}, "list_of_orders": [{"order": "the ground state's order (spins opposed in 2/3 of the Gd–Gd pairs at 3.86 Å, 1/3 at 6.69 Å and all at 6.99 Å)", "energy_meV_per_magnetic_atom": -3.1}, {"order": "spins opposed in 2/3 of the Gd–Gd pairs at 3.86 Å, 1/3 at 6.69 Å and none at 6.99 Å", "energy_meV_per_magnetic_atom": -3.1}, {"order": "spins opposed in 2/3 of the Gd–Gd pairs at 3.86 Å, 2/3 at 6.69 Å and none at 6.99 Å", "energy_meV_per_magnetic_atom": -3.1}, {"order": "spins opposed in 2/3 of the Gd–Gd pairs at 3.86 Å, 2/3 at 6.69 Å and half at 6.99 Å", "energy_meV_per_magnetic_atom": -3.1}, {"order": "parallel spins", "energy_meV_per_magnetic_atom": 0}]}, "ground_state": {"method": "r²SCAN+rVV10", "program": "dft", "energy_above_hull_meV_per_atom": 0}, "notes_on_the_results": {"notes": ["By their coarse meshes of k-points, the list's energies can be several meV off.", "Spins are opposed in 2/3 of the Gd–Gd pairs at 3.86 Å.", "This is the lowest state found from eight collinear starts. The list's distances and energies, per Gd, are from rougher runs with fewer k-points, on the structure relaxed from parallel spins. With the full k-points, and relaxed only where that promised a gain, this state lies 3.1 meV per Gd below parallel spins. Relaxing this order promised next to no gain, so its structure is the one to which the parallel start relaxed. The list leaves out further states, from −3.1 up."]}}